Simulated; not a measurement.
{"formula": "BaCdO2", "space_group": "Pnma", "property": "elastic stiffness", "method": {"name": "r²SCAN, from the stresses under strains of about 1% with the atoms relaxed, at 0 K", "program": "dft", "known_error": "In our tests of r²SCAN on semiconductors and insulators without moments, the bulk modulus was typically 6% from the measured one (167 crystals), and the shear modulus 4%, mostly too high (57)."}, "notes": ["The constants are the independent ones, in Voigt's notation, with x along a and y in the plane of a and b.", "The first three moduli are a polycrystal's, as Hill's means of Reuss's and Voigt's bounds, and they give the sound speeds and the Debye temperature. The hydrostatic bulk modulus is a single crystal's, in the limit of zero pressure. The minimum conductivity is Cahill's estimate of what vibrations alone would carry in the same solid fully disordered, at high temperature, and isn't the crystal's.", "An elastically stable crystal can still have unstable vibrations.", "The remaining notes are on the crystal's structure and ground state.", "The gap of an oxide of Zn, Cd, In or tetravalent Sn in r²SCAN is often half the real one."], "values": {"bulk_modulus_GPa": 93.3, "shear_modulus_GPa": 40.2, "young_modulus_GPa": 105, "poisson_ratio": 0.31, "elastically_stable": true, "elastic_constants_GPa": {"C11": 161, "C12": 63.0, "C13": 53.3, "C22": 148, "C23": 70.0, "C33": 158, "C44": 37.6, "C55": 33.9, "C66": 38.3}, "density_g_per_cm3": 6.91, "hydrostatic_bulk_modulus_GPa": 93.3, "bulk_modulus_bounds_GPa": [93.3, 93.3], "shear_modulus_bounds_GPa": [39.7, 40.7], "universal_anisotropy_index": 0.12, "bulk_over_shear_modulus": 2.32, "young_moduli_along_x_y_z_GPa": [129, 106, 121], "linear_compressibilities_along_x_y_z_per_TPa": [3.68, 3.52, 3.52], "longitudinal_sound_speed_km_per_s": 4.61, "transverse_sound_speed_km_per_s": 2.41, "mean_sound_speed_km_per_s": 2.7, "debye_temperature_K": 313, "minimum_lattice_thermal_conductivity_W_per_m_K": 0.8}, "structure": {"cell": {"a": 6.162, "b": 3.67, "c": 11.968}, "sites": [["Ba", "4c", 0.1024, 0.25, 0.1425], ["Cd", "4c", 0.4072, 0.25, 0.8931], ["O", "4c", 0.1451, 0.25, 0.749], ["O", "4c", 0.2192, 0.25, 0.4819]], "relaxed_in": "r²SCAN", "starting_structure": "a measured one from the Crystallography Open Database"}, "ground_state": {"method": "r²SCAN", "program": "dft", "energy_above_hull_meV_per_atom": 0, "magnetic_order": "none"}, "run_times": {"this_property": ["r²SCAN relaxation in a fixed cell for the elastic constants, 6 runs (16 atoms, 64 k-points): from 11 s (5 steps) to 15 s (4 steps) on 16 vCPUs (AMD EPYC), summing to 83 s.", "r²SCAN relaxation in a fixed cell for the elastic constants (16 atoms, 64 k-points, 2 steps): 16 s on 4 vCPUs (Intel Xeon 6975P-C).", "Together these used 23 vCPU-minutes."]}}